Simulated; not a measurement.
{"formula": "CrAu14Zn", "space_group": "Amm2", "property": "relaxed structure and formation energy", "method": {"name": "r²SCAN", "program": "dft", "known_error": "On magnetic metals in our tests, it missed measured formation enthalpies by 0.08 eV per atom and volumes by 2% on average. Its competing phases and elements may have used any of our builds. Put on one zero, their energies agreed within 0.13 meV per atom in nine of ten, but about one magnetic run in fifty ended in another state."}, "notes": ["A learned potential took the relaxation's first steps, and DFT finished it. No distortion of lower symmetry was looked for, except any that an order of spins or orbitals brings, so the crystal may be unstable against one.", "The values with spin–orbit coupling rest on a further run, with no atom moved and the spins started along c. All the others leave it out.", "The hull is built from a list of measured and predicted phases of these elements, in the same method. Most of those were relaxed by a learned potential and then loosely by DFT, which in a few left the potential's cell as it was.", "In our tests the cohesive energies of 22 transition metals missed by 0.4 eV per atom on average, and a compound carries its elements' errors in proportion.", "The states at the Fermi level are averaged over about 0.1 eV.", "A label such as Au1 counts that element's sites, in the structure's order.", "The formation energy is relative to antiferromagnetic bcc Cr, fcc Au and hcp Zn.", "Our list of phases has no other structure of this formula, so none was compared.", "r²SCAN puts the magnetic metals Cr, Fe and Co too low in energy beside many of their compounds, so one that has been made can seem unstable, most of all where that element is among its competing phases. In our tests, the formation energies of CoSb, Co₂P, Zr₂Co, HfCo₂, FeGe, FeSi and Cr₃Si lay about 0.1 to 0.2 eV per atom above measured ones, but those of Pt's alloys with Cr or Fe (CrPt₃, FePt, FePt₃ and Fe₃Pt) lay about as far below.", "A non-collinear magnetic order, of which none was calculated, may be lower.", "r²SCAN can give a metal moments that are too large, or that the real one lacks, and can choose the wrong order."], "structure": {"cell": {"a": 9.499, "b": 5.866, "c": 9.908}, "sites": [["Cr", "2a", 0, 0, 0], ["Au", "2b", 0.5, 0, 0.1605], ["Au", "2b", 0.5, 0, 0.6606], ["Au", "4c", 0.2455, 0, 0.3309], ["Au", "4c", 0.2484, 0, 0.8315], ["Au", "4d", 0, 0.2498, 0.7521], ["Au", "4e", 0.5, 0.2487, 0.4121], ["Au", "8f", 0.24, 0.2487, 0.578], ["Zn", "2a", 0, 0, 0.5017]], "relaxed_in": "r²SCAN", "before_relaxation": {"source": "a calculated one from the Alexandria database", "space_group": "Amm2", "cell": {"a": 9.473, "b": 6.025, "c": 9.971}, "sites": [["Cr", "2a", 0, 0, 0], ["Au", "2b", 0.5, 0, 0.1532], ["Au", "2b", 0.5, 0, 0.6537], ["Au", "4c", 0.2464, 0, 0.3262], ["Au", "4c", 0.248, 0, 0.8279], ["Au", "4d", 0, 0.2493, 0.7518], ["Au", "4e", 0.5, 0.2488, 0.4051], ["Au", "8f", 0.2399, 0.2485, 0.5738], ["Zn", "2a", 0, 0, 0.4998]]}}, "values": {"formation_energy_eV_per_atom": -0.033, "energy_above_hull_meV_per_atom": 30, "cohesive_energy_eV_per_atom": 3.34, "band_gap_eV": 0.0, "states_at_fermi_level_per_eV_per_atom": 0.31, "unenhanced_sommerfeld_coefficient_mJ_per_K2_per_mol_of_atoms": 0.72, "density_g_per_cm3": 17.29, "volume_Å3_per_atom": 17.25, "magnetic_order": "ferromagnetic", "kind_of_order_is_decided_in_this_method": true, "net_moment_μB_per_formula_unit": 4.36, "formation_energy_with_spin_orbit_eV_per_atom": -0.036, "band_gap_with_spin_orbit_eV": 0.0, "states_at_fermi_level_with_spin_orbit_per_eV_per_atom": 0.34, "dimensions_of_bonding": 3, "is_polar": true, "nearest_neighbours_Å": {"Au–Zn": 2.81, "Cr–Au": 2.82, "Au–Au": 2.85}, "neighbours": {"Cr": "10 Au at 2.82 to 2.90 Å and 2 Zn at 2.93 Å [anticuboctahedron]", "Au1, Au2 and Au6": "12 Au at 2.86 to 2.99 Å [anticuboctahedron]", "Au3": "11 Au at 2.85 to 2.95 Å and 1 Zn at 2.88 Å [cuboctahedron]", "Au4": "11 Au at 2.85 to 2.93 Å and 1 Cr at 2.89 Å [cuboctahedron]", "Au5": "8 Au at 2.86 to 2.94 Å, 2 Cr at 2.86 and 2.90 Å and 2 Zn at 2.88 Å [anticuboctahedron]", "Au7": "1 Zn at 2.81 Å, 1 Cr at 2.82 Å and 10 Au at 2.85 to 2.99 Å [cuboctahedron]", "Zn": "10 Au (4 at 2.81 and 6 at 2.88 Å) and 2 Cr at 2.93 Å [anticuboctahedron]"}, "lowest_mixture_of_other_formulas": [{"formula": "Au", "share_of_atoms": 0.438}, {"formula": "CrAu4", "space_group": "I4/m", "share_of_atoms": 0.312, "formation_energy_eV_per_atom": -0.08, "structure_is_from": "the Materials Project"}, {"formula": "Au3Zn", "space_group": "Cmce", "share_of_atoms": 0.25, "formation_energy_eV_per_atom": -0.149, "structure_is_from": "the Materials Project"}], "energy_above_that_mixture_meV_per_atom": 30}, "run_times": {"relaxation_and_ground_state": ["The learned potential PET-OMat, first guess at the structure, which DFT may not use (16 atoms): 13 s on 4 vCPUs (AMD EPYC).", "r²SCAN single point (16 atoms, 32 k-points, spin-polarised): 27 s on 4 vCPUs (Intel Xeon).", "r²SCAN single point, 11 runs (spin-polarised): from 25 s (16 atoms, 192 k-points, light settings) to 7.6 min (32 atoms, 384 k-points) on 16 vCPUs (Intel Xeon), summing to 22 min.", "r²SCAN relaxation, 4 runs (spin-polarised): from 59 s (16 atoms, 144 k-points, 6 steps) to 14 min (32 atoms, 384 k-points, 4 steps) on 16 vCPUs (Intel Xeon), summing to 22 min.", "r²SCAN single point, out of memory (32 atoms, 300 k-points, spin-polarised): 2 s on 32 vCPUs (Intel Xeon).", "r²SCAN single point with band energies (16 atoms, 768 k-points, bands at 154 k-points, spin-polarised): 3.9 min on 16 vCPUs (Intel Xeon).", "r²SCAN single point with density of states (16 atoms, 75 k-points, 600-point k-mesh for the density of states, spin-polarised): 69 s on 16 vCPUs (Intel Xeon).", "r²SCAN+SOC single point with density of states (16 atoms, 75 k-points, 600-point k-mesh for the density of states): 5.0 min on 16 vCPUs (Intel Xeon).", "Together these used 15 vCPU-hours."]}}